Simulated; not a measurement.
{"formula": "Cs3(NH3)4H3", "space_group": "I-43d", "property": "relaxed structure and formation energy", "method": {"name": "r²SCAN", "program": "dft", "known_error": "On compounds other than oxides and halides in our tests, it missed measured formation enthalpies by 0.06 eV per atom and volumes by 1.6% on average. Its competing phases and elements may have used any of our builds. Put on one zero, their energies agreed within 0.13 meV per atom in nine of ten, but about one magnetic run in fifty ended in another state."}, "notes": ["A learned potential took the relaxation's first steps, and DFT finished it. No distortion of lower symmetry was looked for, except any that an order of spins or orbitals brings, so the crystal may be unstable against one.", "The hull is built from a list of measured and predicted phases of these elements, in the same method. Most of those were relaxed by a learned potential and then loosely by DFT, which in a few left the potential's cell as it was.", "The formation energy leaves out zero-point energy, which matters with so much hydrogen, and in our tests those of compounds rich in N–H bonds lay 0.06 to 0.19 eV per atom below their measured enthalpies.", "A label such as H1 counts that element's sites, in the structure's order.", "The formation energy is relative to bcc Cs, N₂ molecules and H₂ molecules.", "Our list of phases has no other structure of this formula, so none was compared.", "The gap in r²SCAN is typically 20 to 30% too narrow, by our tests."], "values": {"formation_energy_eV_per_atom": -0.348, "energy_above_hull_meV_per_atom": 0, "cohesive_energy_eV_per_atom": 2.9, "band_gap_eV": 4.52, "gap_is_direct": true, "least_direct_gap_eV": 4.52, "density_g_per_cm3": 2.78, "volume_Å3_per_atom": 12.77, "magnetic_order": "none", "dimensions_of_bonding": 3, "is_polar": false, "nearest_neighbours_Å": {"N–H": 1.03, "H–H": 1.96, "Cs–H": 3.09}, "neighbours": {"Cs": "16 H at 3.09 to 3.27 Å and 8 N (4 at 3.44 and 4 at 3.77 Å)", "N": "3 H at 1.03 Å and 6 Cs (3 at 3.44 and 3 at 3.77 Å)", "H1": "4 H at 1.96 Å and 4 Cs at 3.18 Å", "H2": "1 N at 1.03 Å"}, "lowest_mixture_of_other_formulas": [{"formula": "NH3", "space_group": "P2_13", "share_of_atoms": 0.727, "formation_energy_eV_per_atom": -0.34, "structure_is_from": "the Materials Project"}, {"formula": "CsH", "space_group": "Fm-3m", "share_of_atoms": 0.273, "formation_energy_eV_per_atom": -0.26, "structure_is_from": "the Materials Project"}], "energy_above_that_mixture_meV_per_atom": -30}, "structure": {"cell": {"a": 10.396}, "sites": [["Cs", "12a", 0.375, 0, 0.25], ["N", "16c", 0.0977, 0.0977, 0.0977], ["H", "12b", 0.875, 0, 0.25], ["H", "48e", 0.0205, 0.0601, 0.147]], "relaxed_in": "r²SCAN", "before_relaxation": {"source": "a guess, made by putting other elements into another crystal's structure, and relaxing or resizing it with learned potentials", "space_group": "I-43d", "cell": {"a": 10.361}, "sites": [["Cs", "12a", 0.375, 0, 0.25], ["N", "16c", 0.0984, 0.0984, 0.0984], ["H", "12b", 0.875, 0, 0.25], ["H", "48e", 0.0204, 0.06, 0.1468]]}}, "notes_on_the_results": {"notes": ["The relaxed crystal is itself among the listed phases, one built by analogy with a form of Cs₃N₄H₁₂F₃.", "No moments survive from a start with parallel spins.", "The band gap is direct, at Γ."]}, "run_times": {"relaxation_and_ground_state": ["The learned potential PET-MAD, first guess at the structure, which DFT may not use (44 atoms): 13 s on 4 vCPUs (AMD EPYC).", "r²SCAN single point, 2 runs (44 atoms): 12 s (3×3×3 k-mesh, spin-polarised) and 19 s (4×4×4 k-mesh) on 4 vCPUs (AMD EPYC).", "r²SCAN relaxation (44 atoms, 3×3×3 k-mesh, 5 steps): 8 s on 16 vCPUs (AMD EPYC).", "r²SCAN single point with band energies, 2 runs (44 atoms, 3×3×3 k-mesh): 7 s (bands at 8 k-points) and 12 s (bands at 22 k-points) on 16 vCPUs (AMD EPYC).", "Together these used 10 vCPU-minutes."]}}